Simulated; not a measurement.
{"formula": "Cs2AgNpI6", "space_group": "P-3m1", "property": "Bader charges", "method": {"name": "r²SCAN+U (U = 1 eV on Np), with Bader's analysis of the density", "program": "our DFT code", "known_error": "In our tests on over 100 crystals, our DFT code's and VASP's mean charges of an element differed by 0.01 e in the median, and by about 0.3 e at most, in perchlorates, where our DFT code's match a calculation with all the electrons."}, "notes": ["A Bader charge is not an oxidation state: in a salt it's usually smaller, and in an alloy it also counts how the atoms share the space.", "Our own script averages the atoms' charges, and gives any maximum of the density on a bond between two like atoms of a non-metal or metalloid to those atoms.", "The values leave out spin–orbit coupling.", "The remaining notes are on the crystal's structure and ground state.", "The ground state's moments on neptunium are the spins alone, without the orbital moments that spin–orbit coupling brings. The real moments on neptunium, and their order, may be quite different, or they may vanish.", "With spin–orbit coupling a gap in r²SCAN+U is usually too narrow, so it needn't be nearer the real one than the gap without.", "r²SCAN+U can choose the wrong magnetic order, or give one to a crystal that really has none."], "caution": "The crystal's structure or ground state is in some doubt; see the notes after the results.", "values": {"mean_charges_e": {"Cs": 0.87, "Ag": 0.37, "Np": 1.81, "I": -0.65}, "mean_basin_volumes_Å3": {"Cs": 44.9, "Ag": 20.8, "Np": 22.7, "I": 52.8}}, "structure": {"cell": {"a": 8.531, "c": 7.2}, "sites": [["Cs", "2d", "1/3", "2/3", 0.2508], ["Ag", "1a", 0, 0, 0], ["Np", "1b", 0, 0, 0.5], ["I", "6i", 0.1705, 0.8295, 0.7549]], "relaxed_in": "r²SCAN+U (U = 1 eV on Np)", "starting_structure": "a calculated one from the Alexandria database"}, "ground_state": {"method": "r²SCAN+U", "program": "our DFT code", "energy_above_hull_meV_per_atom": 0, "magnetic_order": "ferromagnetic", "kind_of_order_is_decided_in_this_method": false}, "notes_on_the_results": {"notes": ["The remaining notes are on the crystal's structure and ground state.", "The magnetic order is undecided, since the lowest states are too close to rank with confidence. The spins lie 7.2 Å or more apart and hardly couple, so they would be paramagnetic at all but the lowest temperatures."]}, "run_times": {"this_property": ["Our DFT code, r²SCAN+U single point with Bader charges (10 atoms, 144 k-points, spin-polarised): 74 s on 16 vCPUs (Intel Xeon)."]}}